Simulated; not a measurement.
{"formula": "Co5Ni4", "space_group": "I4/mmm", "property": "magnetic ground state among collinear orders", "method": {"name": "r²SCAN", "program": "dft", "known_error": "On metals of V to Ni other than oxides and halides in our tests, it told rightly whether a magnet has a net moment or is an antiferromagnet in 82 of 96, made strong magnets' net moments 14% too large on average, and gave moments to 13 of 22 that have no magnetic order. Its competing phases and elements may have used one too. Put on one zero, their energies agreed within 0.13 meV per atom in nine of ten, but about one magnetic run in fifty ended in another state."}, "notes": ["The moments are spins alone, and a site's is that within a sphere whose radius is about 0.4 of its atom's shortest bond.", "A label such as Co1 counts that element's sites, in the structure's order.", "Moments that are too large can reverse the polarisation's sign, as they do in iron.", "r²SCAN puts the magnetic metals Cr, Fe and Co too low in energy beside many of their compounds, so one that has been made can seem unstable, most of all where that element is among its competing phases.", "In our tests r²SCAN made most magnetic metals' net moments too large, a few by over half. A weak moment can be several times too large, and even a large one may not be real."], "caution": "Some of these results are doubtful; see the notes after them.", "structure": {"cell": {"a": 7.368, "c": 3.514}, "sites": [["Co", "2a", 0, 0, 0], ["Co", "8h", 0.3341, 0.3341, 0], ["Ni", "8i", 0.3337, 0, 0]], "relaxed_in": "r²SCAN", "starting_structure": "a calculated one from the Alexandria database"}, "values": {"magnetic_order": "ferromagnetic", "kind_of_order_is_decided_in_this_method": true, "net_moment_μB_per_formula_unit": 11.8, "magnetisation_T": 1.44, "site_moments_μB": {"Co1": 1.97, "Co2": 1.97, "Ni": 0.7}, "spin_polarisation_at_fermi_level_percent": -70, "list_of_orders": [{"order": "parallel spins", "energy_meV_per_magnetic_atom": 0}, {"order": "spins opposed in none of the Co2–Co2 pairs at 2.44 Å, all of the Co1–Ni pairs at 2.46 Å, all of the Co1–Co2 pairs at 2.46 Å, none of the Ni–Ni pairs at 2.47 Å and none of the Co2–Ni pairs at 2.47 Å", "energy_meV_per_magnetic_atom": 110}, {"order": "spins opposed in none of the Co2–Co2 pairs at 2.44 Å, none of the Co1–Ni pairs at 2.46 Å, none of the Co1–Co2 pairs at 2.46 Å, all of the Ni–Ni pairs at 2.47 Å and 1/3 of the Co2–Ni pairs at 2.47 Å (0.3 μB on Ni)", "energy_meV_per_magnetic_atom": 128}, {"order": "spins opposed in all of the Co2–Co2 pairs at 2.44 Å, none of the Co1–Ni pairs at 2.46 Å, half of the Co1–Co2 pairs at 2.46 Å, none of the Ni–Ni pairs at 2.47 Å and half of the Co2–Ni pairs at 2.47 Å (0.5 μB on Ni)", "energy_meV_per_magnetic_atom": 190}]}, "ground_state": {"method": "r²SCAN", "program": "dft", "energy_above_hull_meV_per_atom": 24}, "notes_on_the_results": {"notes": ["By their coarse meshes of k-points, the list's energies can be several meV off.", "The polarisation is averaged over about 0.1 eV, and is negative since it favours the minority spin.", "This is the lowest state found from 12 collinear starts. The list's distances and energies, per Co or Ni atom, are from rougher runs with fewer k-points, on the structure relaxed from parallel spins. The list leaves out further states, from +162 up."]}}